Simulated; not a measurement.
{"material": "amorphous SiO₂/largely crystalline HfO₂ with an oxide layer of 75% Y and 25% Rb", "family": "dipole layers between amorphous silica and largely crystalline hafnia", "design": {"dopant": "Y", "codopant": "Rb", "share": 25}, "added_cations_1e14_per_cm2": {"Rb": 1.81, "Y": 5.44}, "method": "Learned potentials made this structure. NEP89 quenched the two films, and PET-MAD relaxed them, and then, with every mass set to 25 u, melted the middle of the stack at 5000 K, held it at 3200 K for 4.5 ps, cooled it to 1400 K in 9 ps and then to 100 K, and relaxed it. r²SCAN at 500 eV (PAW, Γ point, dipole correction) then relaxed it for up to 12 steps, towards 0.12 eV/Å. Atoms tagged 0 stayed where the potentials put them, and those tagged 2 moved as one body. The undoped stacks' and crystalline oxides' values were calculated beforehand in the DFT code, with the same PAW files. A threshold shift is the vacuum step of a blank, which is the same stack with a layer of HfO₂, less this stack's.", "check_against_measurements": "This method missed its check: for six elements, differences between mean shifts were 0.32 V off, where 0.25 was allowed and predicting no change gives 0.44. That supports a large change's direction, and not its size. The other quantities are unchecked. No measured shift was compared for Rb. Measured with Y alone, in other stacks: −0.14 V for 0.1 nm of its oxide, and −0.22 V for 0.7 nm (Zheng et al., IEEE Transactions on Electron Devices, 2022).", "limits": "There is no silicon channel, gate metal or fixed charge, and the layer was put at the interface by hand. The potentials have no explicit long-range electrostatics. PET-MAD's energies favour large dipoles more than r²SCAN's do, so it probably exaggerates differences between layers. The slab's free faces can set its gap. The melt's height is fixed by an assumed volume for each oxide, which the added thickness mostly repeats.", "note": "This is one small glass. Its step scatters from glass to glass by 0.6 to 1.2 V, depending on the layer, so only the mean of many is a prediction. A state's shares are as the DFT code divides it among the atoms, and another division would give other shares.", "zero_of_the_shifts": "The blank only adds HfO₂ to HfO₂, which should shift nothing, yet its vacuum step lies 0.26 ± 0.05 V from that of the stack with no layer, for an unknown cause. So the zero of these shifts is unsure by about that much, and those from the blank were mostly more negative than the measured ones.", "threshold_shift_of_all_cells_V": {"mean": -1.014, "standard_error": 0.09, "cells": 125, "mean_from_the_stack_with_no_layer": -0.749}, "r2SCAN": {"vacuum_step_hafnia_less_silica_eV": 0.058, "slab_gap_eV": 3.908, "highest_filled_state_shares": {"O": 0.94, "Si": 0.0, "Hf": 0.04, "Rb": 0.0, "Y": 0.02}, "lowest_empty_state_shares": {"O": 0.68, "Si": 0.28, "Hf": 0.01, "Rb": 0.03, "Y": 0.01}, "threshold_shift_V": -1.065, "largest_force_left_eV_per_angstrom": 1.121, "dopants": {"Rb": {"effective_coordination_number": 5.53, "oxygen_bond_angstrom": 2.961, "share_of_its_oxygens_on_Si": 0.82, "share_of_its_oxygens_on_Hf": 0.45}, "Y": {"effective_coordination_number": 5.8, "oxygen_bond_angstrom": 2.308, "share_of_its_oxygens_on_Si": 0.28, "share_of_its_oxygens_on_Hf": 0.72}}, "Si_O_Si_bridges": 42, "oxygens_on_one_Si": 11, "O_O_bonds": 0}, "structure_from_the_learned_potentials": {"cell_angstrom": [10.5, 10.5, 29.0], "elements": "O Si O Si O O O O O O Si O Si O O O O Si O Si O O O Si O O Si O O O O Si Si Si O O Si O Si O O O O O O O Si Si Si O Si O Si Si O Si O O O O Si O Si Si O O O O O O Si O O Hf O O Hf Hf Hf Hf O Hf O O Hf O Hf Hf Hf Hf O Hf O O O Hf O O Hf Hf O O O O O O O O O O O Hf Hf O O O O O Hf O Hf Hf O Hf Hf O O O Hf O O O O O O O Hf O O O O O O O O O Rb O O Y Y Y Y O O O Y Y O O O Rb", "tags": "011100111010010010100100011001100000111000110001110100000111101111111011211212222112122221111221122112222122121211212221211211122221121111121211111111111111111111", "positions_angstrom": [[3.092, 1.121, 7.568], [0.702, 9.277, 13.435], [5.332, 6.115, 9.706], [7.275, 8.678, 11.047], [2.183, 6.984, 5.776], [3.866, 6.94, 7.817], [1.703, 2.011, 9.789], [10.11, 8.331, 9.639], [2.414, 1.633, 12.383], [9.058, 6.115, 8.486], [0.524, 9.556, 10.173], [5.565, 9.463, 7.409], [1.804, 0.98, 8.533], [0.308, 6.048, 10.492], [3.583, 2.873, 5.754], [0.832, 9.074, 6.415], [7.932, 1.84, 10.444], [8.568, 6.41, 6.975], [1.856, 9.994, 9.329], [7.041, 9.083, 7.971], [3.903, 4.361, 8.051], [0.755, 7.642, 13.754], [1.005, 6.893, 8.088], [4.42, 4.039, 6.536], [9.868, 6.897, 6.086], [8.366, 9.914, 11.578], [7.219, 2.575, 15.271], [9.535, 0.22, 5.407], [8.294, 2.97, 8.036], [9.997, 0.264, 9.818], [7.632, 7.06, 10.787], [8.001, 0.454, 5.94], [0.483, 0.132, 6.142], [3.167, 1.306, 5.962], [6.786, 10.088, 5.202], [8.024, 4.979, 6.353], [2.752, 4.836, 11.594], [6.079, 5.579, 12.288], [10.395, 4.757, 11.319], [7.524, 7.674, 7.217], [7.779, 2.079, 5.761], [0.487, 0.898, 7.588], [6.875, 9.177, 9.563], [10.126, 5.261, 12.817], [7.997, 10.326, 7.469], [5.934, 3.531, 6.743], [3.774, 6.914, 6.173], [8.171, 3.279, 9.66], [1.292, 2.083, 11.396], [0.802, 9.385, 11.762], [7.532, 3.424, 6.685], [3.978, 3.946, 11.997], [3.947, 5.738, 8.924], [5.308, 9.598, 5.812], [4.627, 8.132, 5.461], [0.841, 7.464, 6.564], [4.285, 0.281, 5.395], [7.083, 4.376, 10.096], [6.321, 8.725, 12.31], [1.844, 10.061, 14.194], [9.073, 0.801, 11.002], [4.343, 5.45, 5.708], [10.338, 6.818, 9.184], [6.521, 5.791, 10.78], [9.527, 3.828, 10.365], [2.223, 5.786, 12.804], [1.314, 3.836, 11.456], [2.876, 5.563, 10.146], [9.779, 9.746, 14.076], [1.712, 0.873, 5.33], [0.832, 6.011, 13.716], [6.38, 2.85, 13.893], [3.67, 3.04, 21.792], [6.166, 0.099, 16.196], [5.105, 3.755, 18.805], [8.87, 8.286, 23.746], [1.29, 10.31, 18.801], [10.167, 3.035, 23.374], [2.256, 8.287, 22.273], [4.919, 3.035, 23.376], [6.391, 10.035, 21.984], [6.396, 2.221, 18.7], [4.527, 0.515, 15.253], [8.92, 6.534, 21.788], [7.967, 9.72, 19.092], [8.87, 1.288, 23.746], [10.167, 6.534, 23.374], [10.168, 10.034, 23.375], [7.504, 1.285, 22.271], [5.165, 4.364, 13.721], [8.308, 9.911, 17.206], [2.445, 6.606, 19.371], [8.282, 3.759, 15.506], [8.919, 10.034, 21.789], [3.621, 8.288, 23.75], [7.774, 5.624, 16.118], [9.392, 5.612, 17.467], [3.621, 4.792, 23.75], [2.255, 4.788, 22.275], [6.254, 6.627, 19.485], [4.816, 1.483, 19.938], [0.811, 4.785, 23.796], [3.621, 1.288, 23.749], [8.871, 4.787, 23.747], [1.142, 6.537, 21.985], [3.222, 10.218, 18.174], [8.921, 3.036, 21.788], [6.064, 8.284, 23.794], [0.432, 7.042, 19.077], [6.392, 3.035, 21.985], [2.731, 3.363, 17.738], [4.918, 10.034, 23.375], [3.343, 2.95, 19.604], [7.511, 5.085, 20.151], [6.063, 1.285, 23.797], [9.832, 10.452, 19.502], [1.142, 3.036, 21.987], [1.142, 10.037, 21.986], [7.505, 4.785, 22.271], [7.642, 1.212, 20.127], [2.254, 1.287, 22.275], [9.392, 5.84, 19.511], [2.488, 8.57, 20.073], [7.504, 8.286, 22.271], [4.379, 10.024, 19.71], [5.86, 5.47, 15.233], [6.071, 0.169, 18.239], [3.67, 10.036, 21.791], [4.918, 6.534, 23.374], [6.391, 6.535, 21.984], [3.67, 6.538, 21.79], [5.888, 8.638, 19.824], [2.147, 1.308, 20.13], [0.813, 8.286, 23.798], [3.724, 3.778, 14.957], [8.306, 2.711, 18.226], [9.556, 2.167, 19.58], [2.241, 6.149, 17.393], [2.46, 4.745, 20.186], [0.813, 1.285, 23.798], [0.672, 9.393, 17.111], [6.063, 4.784, 23.796], [8.155, 7.692, 19.464], [4.368, 6.449, 18.865], [10.326, 4.054, 19.445], [7.804, 1.045, 15.155], [4.031, 8.366, 14.111], [0.824, 2.173, 15.489], [0.814, 5.476, 15.205], [7.865, 8.623, 14.036], [0.33, 7.202, 16.746], [0.72, 3.72, 17.021], [10.001, 0.489, 16.049], [10.245, 1.658, 11.834], [6.614, 6.024, 17.657], [6.352, 8.853, 15.388], [4.288, 4.905, 17.019], [2.763, 1.626, 14.642], [6.211, 2.384, 16.582], [8.754, 7.068, 15.241], [0.382, 1.63, 18.043], [4.979, 1.342, 11.097]]}, "structure_after_r2SCAN": {"cell_angstrom": [10.5, 10.5, 29.0], "elements": "O Si O Si O O O O O O Si O Si O O O O Si O Si O O O Si O O Si O O O O Si Si Si O O Si O Si O O O O O O O Si Si Si O Si O Si Si O Si O O O O Si O Si Si O O O O O O Si O O Hf O O Hf Hf Hf Hf O Hf O O Hf O Hf Hf Hf Hf O Hf O O O Hf O O Hf Hf O O O O O O O O O O O Hf Hf O O O O O Hf O Hf Hf O Hf Hf O O O Hf O O O O O O O Hf O O O O O O O O O Rb O O Y Y Y Y O O O Y Y O O O Rb", "tags": "011100111010010010100100011001100000111000110001110100000111101111111011211212222112122221111221122112222122121211212221211211122221121111121211111111111111111111", "positions_angstrom": [[3.092, 1.121, 7.568], [0.714, 9.208, 13.374], [5.312, 6.155, 9.7], [7.334, 8.662, 11.091], [2.183, 6.984, 5.776], [3.866, 6.94, 7.817], [1.637, 2.063, 9.71], [10.042, 8.387, 9.504], [2.315, 1.659, 12.28], [9.058, 6.115, 8.486], [0.459, 9.569, 10.129], [5.565, 9.463, 7.409], [1.804, 0.98, 8.533], [0.275, 6.116, 10.477], [3.583, 2.873, 5.754], [0.832, 9.074, 6.415], [7.887, 1.855, 10.415], [8.568, 6.41, 6.975], [1.831, 10.006, 9.34], [7.041, 9.083, 7.971], [3.903, 4.361, 8.051], [0.745, 7.558, 13.727], [1.005, 6.893, 8.088], [4.42, 4.039, 6.536], [9.868, 6.897, 6.086], [8.38, 9.943, 11.543], [7.132, 2.231, 15.064], [9.535, 0.22, 5.407], [8.294, 2.97, 8.036], [9.968, 0.305, 9.774], [7.642, 7.036, 10.778], [8.001, 0.454, 5.94], [0.483, 0.132, 6.142], [3.167, 1.306, 5.962], [6.786, 10.088, 5.202], [8.024, 4.979, 6.353], [2.715, 4.788, 11.466], [6.042, 5.52, 12.226], [10.347, 4.776, 11.212], [7.524, 7.674, 7.217], [7.779, 2.079, 5.761], [0.487, 0.898, 7.588], [6.899, 9.121, 9.575], [10.041, 5.221, 12.708], [7.997, 10.326, 7.469], [5.934, 3.531, 6.743], [3.774, 6.914, 6.173], [8.13, 3.28, 9.643], [1.211, 2.118, 11.295], [0.676, 9.284, 11.698], [7.532, 3.424, 6.685], [3.949, 3.882, 11.778], [3.947, 5.738, 8.924], [5.308, 9.598, 5.812], [4.627, 8.132, 5.461], [0.841, 7.464, 6.564], [4.285, 0.281, 5.395], [7.061, 4.406, 10.026], [6.427, 8.695, 12.391], [2.01, 9.914, 13.884], [9.032, 0.824, 10.958], [4.343, 5.45, 5.708], [10.317, 6.858, 9.158], [6.518, 5.801, 10.74], [9.515, 3.843, 10.255], [2.184, 5.76, 12.651], [1.262, 3.853, 11.33], [2.819, 5.603, 10.071], [9.868, 9.716, 14.117], [1.712, 0.873, 5.33], [0.79, 5.939, 13.552], [6.363, 2.517, 13.641], [3.979, 2.591, 21.323], [5.582, -0.097, 15.968], [5.302, 3.536, 18.543], [9.179, 7.837, 23.278], [1.605, 9.873, 18.39], [10.476, 2.586, 22.906], [2.565, 7.839, 21.805], [5.228, 2.587, 22.907], [6.7, 9.587, 21.515], [6.668, 1.997, 18.424], [4.408, 0.569, 14.611], [9.228, 6.086, 21.32], [8.123, 9.299, 18.653], [9.179, 0.839, 23.277], [10.476, 6.086, 22.905], [10.477, 9.586, 22.906], [7.813, 0.837, 21.802], [5.203, 4.09, 13.462], [8.59, 9.048, 16.823], [2.477, 6.202, 18.953], [8.217, 3.404, 15.234], [9.228, 9.586, 21.32], [3.93, 7.84, 23.281], [7.836, 5.337, 15.775], [9.486, 5.325, 17.068], [3.93, 4.343, 23.282], [2.564, 4.34, 21.806], [6.217, 6.252, 19.153], [5.145, 1.207, 19.478], [1.12, 4.337, 23.328], [3.93, 0.84, 23.28], [9.179, 4.338, 23.278], [1.451, 6.089, 21.517], [3.623, 9.918, 17.569], [9.23, 2.587, 21.319], [6.373, 7.836, 23.326], [0.46, 6.822, 18.71], [6.701, 2.586, 21.517], [2.986, 2.904, 17.269], [5.227, 9.586, 22.907], [3.589, 2.563, 19.148], [7.662, 4.602, 19.666], [6.372, 0.836, 23.328], [10.049, 10.092, 18.876], [1.45, 2.587, 21.518], [1.451, 9.589, 21.518], [7.814, 4.337, 21.802], [7.966, 0.902, 19.714], [2.563, 0.838, 21.806], [9.425, 5.555, 19.095], [2.675, 8.231, 19.539], [7.813, 7.837, 21.802], [4.582, 9.748, 19.268], [5.89, 5.135, 15.021], [6.447, -0.094, 17.957], [3.979, 9.588, 21.322], [5.227, 6.086, 22.906], [6.7, 6.086, 21.515], [3.979, 6.09, 21.322], [5.874, 8.234, 19.248], [2.686, 0.708, 19.708], [1.121, 7.837, 23.33], [3.65, 3.646, 14.59], [8.678, 1.922, 17.585], [9.841, 1.787, 19.179], [2.118, 5.595, 17.086], [2.637, 4.314, 19.712], [1.121, 0.836, 23.33], [0.971, 9.182, 16.696], [6.372, 4.336, 23.328], [8.129, 7.41, 19.454], [4.379, 6.131, 18.339], [10.391, 3.768, 18.992], [7.489, 0.586, 15.079], [4.047, 7.909, 13.685], [0.625, 2.03, 15.364], [0.806, 5.285, 14.975], [7.859, 8.738, 14.346], [0.279, 7.052, 16.384], [0.878, 3.635, 16.792], [9.925, 0.398, 16.222], [10.183, 1.707, 11.772], [6.879, 5.888, 17.398], [6.027, 8.67, 15.341], [4.335, 4.53, 16.651], [2.533, 1.544, 14.461], [6.112, 2.219, 16.388], [8.725, 6.834, 14.901], [0.843, 1.395, 17.923], [4.896, 0.73, 11.752]]}, "run_times": ["melt and quench of 2 cells with the learned potential PET-MAD, 64 runs (162 atoms): 2,376 to 4,956 s each on 4 vCPUs (AMD EPYC, Intel Xeon).", "r²SCAN relaxation, 126 runs (162 atoms): 130 to 880 s each on 16 vCPUs (AMD EPYC, Intel Xeon).", "HSE06 single point, 4 runs (162 atoms): 788 to 1,684 s each on 16 vCPUs (Intel Xeon)."]}